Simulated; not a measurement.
{"formula": "CsTe2O6", "space_group": "R-3m", "property": "large polarons", "method": {"name": "r²SCAN, by Fröhlich's model and Feynman's solution of it, from the band masses, the Born charges and the vibrations at Γ", "program": "dft", "known_error": "In our tests on six simple semiconductors and halides, the electrons' coupling lay within 20% of the value that follows from measurements in five (listed by Devreese, arXiv:cond-mat/0004497) and was half of it in CuCl (whose measured phonon we took from memory), and holes, edges of d or f bands and compounds of Pb, Bi or Po weren't tested."}, "notes": ["Spin–orbit coupling is left out. Where an edge is made of the levels of Te, other than s levels, it can change that carrier's mass severalfold, and the other values change with the mass.", "Masses are in electron masses, at the polar phonons' energy from each band edge, and α is the Fröhlich coupling. The model leaves out short-range forces, which can trap a carrier whatever its α.", "Here k is in the reciprocal vectors of the cell that is given."], "caution": "Some of these results are doubtful; see the notes after them.", "structure": {"cell": {"a": 7.317, "c": 18.374}, "sites": [["Cs", "6c", 0, 0, 0.3772], ["Te", "3a", 0, 0, 0], ["Te", "9d", 0.5, 0, 0.5], ["O", "18h", 0.1299, 0.8701, 0.1851], ["O", "18h", 0.1363, 0.8637, 0.9348]], "relaxed_in": "r²SCAN", "starting_structure": "a measured one from the Crystallography Open Database"}, "values": {"electron_frohlich_coupling": 1.25, "electron_polaron_binding_meV": 63, "electron_polaron_mass_m_e": 0.37, "hole_frohlich_coupling": 2.38, "hole_polaron_binding_meV": 124, "hole_polaron_mass_m_e": 1.4, "mean_longitudinal_polar_phonon_meV": 49}, "ground_state": {"method": "r²SCAN", "program": "dft", "energy_above_hull_meV_per_atom": 0, "magnetic_order": "none"}, "notes_on_the_results": {"notes": ["ε∞ is 6.00 and ε₀ is 22.1, and 1/ε∞ − 1/ε₀, as a mean over directions, is 0.121. The longitudinal polar modes that screen most lie between 21 and 91 meV. One mean stands for them only roughly.", "Electrons, at the zone-boundary point k = (0, 0, 1.5): the conductivity mass is 0.27, and α uses ⟨√m⟩² = 0.33. Summed over the polar modes, α is 1.25, and with a mean phonon of 50 meV the length √(ħ/2mω) is 15.1 Å. The polaron is bound by 63.4 meV, and its mass is 0.37. With the band's anisotropy, the coupling adds to the polaron's mass, to first order, as α = 1.58 would in a round band. By direction and band, the masses run from about 0.12 to 0.68 or more, so one mass stands for them only roughly.", "Holes, at a point near k = (0.17, 0.17, 1.5): the conductivity mass is 0.68, and α uses ⟨√m⟩² = 1.2. Summed over the polar modes, α is 2.38, and with a mean phonon of 51 meV the length √(ħ/2mω) is 7.9 Å. The polaron is bound by 124 meV, and its mass is 1.4. With the band's anisotropy, the coupling adds to the polaron's mass, to first order, as α = 3.76 would in a round band. By direction and band, the masses run from about 0.27 to 6.8 or more, so one mass stands for them only roughly.", "Each band within 0.12 eV of an edge is calculated out to 0.4 Å⁻¹ from it, and interpolated smoothly between the calculated directions. The conductivity mass is from the carriers' mean squared speed in those bands, by Boltzmann's weights. Their kT is set to two fifths of the phonons' energy, so that a parabolic band's current would be carried at that energy.", "For the coupling and the range of masses, a band is taken as a parabola in each direction, which understates α and the polaron's mass where it flattens further out. Where it doesn't reach the phonons' energy, the parabola is fitted where it comes nearest to that, and is rough. In the coupling, a split-off band counts by its Boltzmann factor at 300 K, or is left out if it's over 0.04 eV away and flat in some direction. A polaron's mass is the conductivity mass times the factor that Feynman's whole solution gives for the ellipsoid that best fits its band.", "With so narrow a calculated gap, ε∞ and a light band's mass can be far off, and the polarons' values with them.", "The remaining notes are on the crystal's structure and ground state.", "At its size, the gap in r²SCAN is typically 20 to 40% too narrow, by our tests, and can be under half the real one."]}, "run_times": {"this_property": ["r²SCAN DFPT Γ-point phonons, permittivity and Born charges with their ground state (18 atoms, 108 k-points, further k-points of its own for the field's response): 80 s on 16 vCPUs (AMD EPYC).", "r²SCAN single point with band energies, 2 runs (18 atoms, 50 k-points): 9 s (bands at 56 k-points) and 19 s (bands at 197 k-points) on 16 vCPUs (AMD EPYC).", "r²SCAN single point with band energies, 3 runs (18 atoms, 50 k-points): from 9 s (bands at 1 k-point) to 13 s (bands at 15 k-points) on 4 vCPUs (AMD EPYC), summing to 34 s.", "r²SCAN single point with band energies (18 atoms, 50 k-points, bands at 197 k-points): 48 s on 4 vCPUs (Intel Xeon).", "Together these used 34 vCPU-minutes."]}}